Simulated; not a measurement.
{"formula": "Hf9W4Se", "space_group": "P6_3/mmc", "property": "barrier to an atom's migration", "of": {"atom": "Se", "mechanism": "vacancy", "path": "the easiest"}, "method": {"name": "r²SCAN in a supercell, on paths from nudged elastic bands in the learned potential PET-MAD", "program": "The DFT code, with UPET 0.3.1 and ASE 3.30 for the paths", "known_error": ""}, "notes": ["The barrier is the least energy, above the lowest form of one isolated vacancy, at which the hops that were found join into an endless path. The energy to make the vacancy, its binding to other defects, and zero-point motion are left out.", "The supercell has 84 atoms and repeats every 12.3 Å, with the crystal's lattice held. The vacancy is neutral, since the crystal is a metal.", "The potential's own figures and the size corrections come from structures that the learned potential PET-MAD relaxed and DFT didn't. The potential was trained on r²SCAN.", "Each energy has its own size correction, for the strain between the defect and its periodic copies, which the potential finds in a cell of 168 atoms.", "The search follows a limited number of forms and hops, and can miss a lower path.", "Fixed settings of the search for hops, unless a run says otherwise: BFGS relaxes the defect's forms to 0.015 eV/Å or for 150 steps, whichever comes first. Each hop is first relaxed halfway along, in up to 5 of the roomiest ways past the atoms in between. Only hops that may bear on a barrier, and a few more, get a band, by one of those ways. Another way gets one only if its middle lies below that band's top, so a lower way can be missed. A band starts with 5 to 9 images between its ends, and has springs of 1 eV/Å² and the improved tangent. FIRE moves it to 0.3 eV/Å or for 25 steps, and then, with its top image climbing and looser limits for the others, to 0.04 eV/Å or for 80 steps. A band that passes a resting place is split there. A top image that hasn't settled is then moved on its own, by BFGS. A hop is given up if its ends relax to other places, if over 0.12 eV/Å is left on its top image, or if an atom jumps over 2.2 Å between images. In a larger cell BFGS relaxes each form and saddle to 0.01 eV/Å or for 110 steps, with a saddle kept from moving along its unstable mode, or along its band if none is found. It counts as lost there if its fastest atom's distance to one of its 4 nearest neighbours changes by over 0.3 Å. Any band still running 120 minutes into the search is stopped, and so is any relaxation at 180 minutes.", "Fixed settings of the denser bands in PET-MAD: up to 12 hops that still have no saddle, and may decide the easiest path or the barrier that was asked for, get such bands from two starts, and keep the lower. Those have 7 to 35 images between their ends, whatever number the run has set, and springs of 5 eV/Å². FIRE moves them whole for up to 250 steps, and only then do their top images climb, by BFGS. They are given up 220 minutes into the search, and in this potential the search's other two limits on time are 180 minutes longer than usual.", "Fixed settings of DFT's correction of a hop: it takes up to 10 quasi-Newton steps, which start from the potential's force constants and move no atom over 0.2 Å. They end once the next is predicted to change the energy by under 0.02 eV, or 0.06 after the last that is allowed, and that change is added. A saddle whose first forces reach 0.15 eV/Å (rms) is also tested by a step off it, if any step is left.", "The values leave out spin–orbit coupling."], "caution": "Some of these results are doubtful; see the notes after them.", "structure": {"cell": {"a": 8.726, "c": 8.628}, "sites": [["Hf", "6h", 0.5441, 0.0882, 0.25], ["Hf", "12k", 0.1932, 0.3864, 0.0481], ["W", "2a", 0, 0, 0], ["W", "6h", 0.8901, 0.7802, 0.25], ["Se", "2c", "1/3", "2/3", 0.25]], "relaxed_in": "r²SCAN", "starting_structure": "a calculated one from the Materials Project"}, "values": {"barrier_eV": 4.23, "path_crosses_the_crystal": "in all three directions", "hops_calculated_in_DFT": [{"between": "two Se sites", "length_Å": 6.63, "saddle_above_the_lowest_form_eV": 4.23}, {"between": "two Se sites", "length_Å": 8.73, "direction": "along a", "saddle_above_the_lowest_form_eV": 4.66}, {"between": "two Se sites", "length_Å": 8.63, "direction": "along c", "saddle_above_the_lowest_form_eV": 5.01}], "neighbours_of_the_moving_atom": {"at_the_limiting_saddle": "4 Hf at 2.41 to 2.72 Å and 1 W at 2.73 Å", "nearest_other_atom_there": "Hf at 3.05 Å", "nearest_Hf_there_had_they_not_moved": "1.59 to 2.80 Å", "nearest_Hf_when_it_is_on_its_lattice_site": "9 at 2.74 to 3.19 Å"}, "size_correction_in_the_barrier_eV": 0.06, "by_the_learned_potential_alone": {"barrier_eV": 4.03, "energies_along_the_limiting_hop_without_size_correction_eV": [0.0, 1.11, 3.27, 3.94, 2.96, 1.95, 3.09, 3.97, 3.08, 1.32, 0.01], "limiting_hop_bows_by_Å": 0.9}}, "ground_state": {"method": "r²SCAN", "program": "dft", "energy_above_hull_meV_per_atom": 6, "magnetic_order": "none"}, "notes_on_the_results": {"notes": ["In the potential, and before any correction for the cell's size, the limiting hop has a resting place on the way, 2.02 eV below the saddle.", "On the potential's vacancy and saddle, r²SCAN found forces of 0.11 eV/Å (rms). Relaxing them in r²SCAN moved atoms by up to 0.20 Å. That took 1 step for the vacancy and 1 step for the saddle.", "The potential's own barrier is rough, as any over 3 eV is, since a potential learns few cells that are so squeezed.", "In the supercell the potential has 3.97 eV for the saddle that limits its own easiest path, and on the same structures, with no atom moved, a second potential, PET-OMat, has 3.65 eV."]}, "run_times": {"this_property": ["The learned potential PET-MAD, relaxations and nudged elastic bands for a vacancy's hops, then single points of the smaller cell in PET-OMat (83 atoms, at least 3 paths, minima and saddles relaxed again with 167 atoms): 23 min on 16 vCPUs (AMD EPYC).", "The learned potential PET-MAD, finite-difference Hessian to precondition DFT's steps, 4 runs (83 atoms): 58 s to 1.7 min each on 4 vCPUs, summing to 5.6 min.", "r²SCAN single point, 15 runs (83 atoms, 50 k-points): 4.0 to 16 min each on 16 vCPUs, summing to 2.4 h.", "Together these used 44 vCPU-hours."]}}